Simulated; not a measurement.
{"formula": "Mg5Pd6In", "space_group": "Immm", "property": "electric field gradients and quadrupole couplings", "method": {"name": "r²SCAN", "program": "our DFT code", "known_error": "In our tests on 74 crystals, 83 quadrupole couplings of various elements lay typically 10% from the measured ones, and within 25% four times in five, though small ones can be far off."}, "notes": ["The gradients are for atoms at rest. Vzz is the tensor's principal value of largest size. A coupling is the size of eQVzz/h, for the isotope's tabulated quadrupole moment Q (Stone, IAEA, INDC(NDS)-0833, 2021). A site's number counts its element's sites in the structure's order.", "Spin–orbit coupling is left out, which can move the gradients at and beside In. In our tests it moved some heavy elements' by next to nothing, and Bi's in Bi₂Se₃ by over half."], "caution": "Some of these results are doubtful; see the notes after them.", "structure": {"cell": {"a": 4.506, "b": 6.31, "c": 13.513}, "sites": [["Mg", "2a", 0, 0, 0], ["Mg", "4i", 0, 0, 0.3332], ["Mg", "4j", 0.5, 0, 0.167], ["Pd", "4h", 0, 0.2543, 0.5], ["Pd", "8l", 0, 0.2481, 0.1681], ["In", "2d", 0.5, 0, 0.5]], "relaxed_in": "r²SCAN", "starting_structure": "a calculated one from the Alexandria database"}, "values": {"sites": {"Mg1": {"Vzz_1e21_V_per_m2": -0.37, "asymmetry": 0.01, "isotope": "25Mg", "quadrupole_coupling_size_MHz": 1.76, "highest_NQR_line_MHz": 0.529}, "Mg2": {"Vzz_1e21_V_per_m2": -0.13, "asymmetry": 0.91, "isotope": "25Mg", "quadrupole_coupling_size_MHz": 0.603, "highest_NQR_line_MHz": 0.162}, "Mg3": {"Vzz_1e21_V_per_m2": 0.1, "asymmetry": 0.16, "isotope": "25Mg", "quadrupole_coupling_size_MHz": 0.472, "highest_NQR_line_MHz": 0.141}, "Pd1": {"Vzz_1e21_V_per_m2": 2.09, "asymmetry": 0.07, "isotope": "105Pd", "quadrupole_coupling_size_MHz": 33.4, "highest_NQR_line_MHz": 10.0}, "Pd2": {"Vzz_1e21_V_per_m2": -1.67, "asymmetry": 0.12, "isotope": "105Pd", "quadrupole_coupling_size_MHz": 26.6, "highest_NQR_line_MHz": 7.97}, "In": {"Vzz_1e21_V_per_m2": 0.35, "asymmetry": 0.77, "Vzz_axis": "along a", "isotope": "115In", "quadrupole_coupling_size_MHz": 6.49, "highest_NQR_line_MHz": 1.03}}}, "ground_state": {"method": "r²SCAN", "program": "our DFT code", "energy_above_hull_meV_per_atom": 0, "magnetic_order": "none"}, "notes_on_the_results": {"notes": ["At In, a coarser mesh of k-points changes the gradient by 18%.", "By Löwdin's projections, In's p orbital along the axis of Vzz holds 0.93 electrons, and the two across it 0.95 each on average. These counts move charge from anions to cations, so they compare only between sites with like neighbours, and to about 0.03 electron. In our tests an imbalance of under 0.2 electron followed the gradient poorly.", "The gradient at Pd1 and Pd2 is what is left of large parts that cancel. In our repeats of gradients over 0.3 × 10²¹ V/m² that passed our other checks, our DFT code's and VASP's sizes differed by over a quarter at 3 of 36 sites of Pd and 12 of 55 of Pt.", "At Mg1, Mg2, Mg3, Pd1 and Pd2, a coarser mesh of k-points may change the gradient by up to a quarter, or by 0.04 × 10²¹ V/m² where it is small.", "Where the asymmetry is near 1, Vzz's sign and axis say little."]}, "run_times": {"this_property": ["Our DFT code, r²SCAN single point with electric field gradients, 2 runs (12 atoms): 7 s (480 k-points) and 14 s (960 k-points) on 16 vCPUs (AMD EPYC).", "Our DFT code, r²SCAN single point (12 atoms, 480 k-points): 14 s on 16 vCPUs (AMD EPYC).", "Together these used 9.3 vCPU-minutes."]}}